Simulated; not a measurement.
{"reaction": "Zn(NEt2)2 + H2O → Zn(NEt2)(OH) + HNEt2", "what": "Exchange of NEt2 in bis(diethylamido)zinc with H2O, in the gas", "ligands": {"NEt2": "diethylamido", "OH": "hydroxo"}, "about": "Each species is calculated as one uncharged molecule in vacuum, in its lowest form found, whatever its form in a real solid, liquid or vapour. Molecules are chosen to fill series, and some have never been made.", "series": ["Exchange of NEt2 in M(NEt2)2 with H2O, in the gas", "Exchange of X in ZnX2 with H2O, in the gas", "Exchange of NEt2 in Zn(NEt2)2 with a co-reactant, in the gas"], "method": {"program": "The DFT code, in Gaussian basis sets, with all electrons and scalar relativity (X2C).", "structures": "Shapes, conformers and spins were searched with the learned potential OrbMol-v2. The lowest few of each spin were then relaxed in PBE0-D3(BJ), which also gave the harmonic vibrations. That used x2c-TZVPPall on C and H, and the energies' basis on other atoms.", "energies": "Single points on those structures, each with a search for lower electronic states, in x2c-TZVPPall (quadruple zeta from K on) with added diffuse functions, and with no counterpoise correction. Open shells are unrestricted, and so is a singlet where that lowers it. Each species has the spin that is lowest in ωB97M-V, which is the main method. ωB97M(2) is a double hybrid.", "CCSD(T)": "On restricted Hartree–Fock orbitals, in x2c-TZVPPall, plus MP2's change on going to x2c-QZVPPall with added diffuse functions. Hf to Hg instead have cc-pwCVTZ-PP and cc-pwCVQZ-PP, with core potentials. The valence is correlated, with any shells just under it, and the rest is frozen. It isn't extrapolated to a complete basis.", "thermal_terms": "An ideal gas at 1 bar, of rigid rotors with PBE0-D3(BJ)'s unscaled harmonic vibrations. The entropy of modes under about 100 cm⁻¹ is damped by Grimme's formula. Only one conformer counts, so entropies and free energies of floppy molecules are rough. All the methods share these terms, and the spin–orbit shift.", "charges_and_bond_orders": "Intrinsic charges and spin populations come from the DFT code's own form of intrinsic atomic orbitals, and bond orders are Wiberg–Mayer indices in similar orbitals.", "spin_orbit_coupling": "Only degenerate radicals' first-order lowering is counted, from their PBE0 orbitals, or for a free atom from the DFT code's built-in PBE atom."}, "check_against_measurements": "This reaction counts as unchecked, as the check had too few cases like it. On 30 measured exchange enthalpies (nearly all the mean, per ligand, of replacing all of a centre's halides, methyls or hydrides with HF or water), ωB97M-V is off by a mean of 5 kJ/mol (11%), and passes the marks that were set beforehand.", "check_of_the_search": "Of 139 random reactions that were searched again, with 2.5 times the effort and other random starts, 0 of 263 species and 2 of 32 saddles came out over 4 kJ/mol lower. The largest fall in a barrier was 41 kJ/mol (13%). The reaction enthalpies moved by a mean of 0.1 kJ/mol (0.04%). That leaves out 1 whose repeat hadn't ended.", "products_less_reactants": {"enthalpy_at_298_K_kJ_per_mol": {"ωB97M-V": -16.5, "PBE0-D3(BJ)": -14.9, "r²SCAN-D4": -16.2, "ωB97M(2)": -15.2, "CCSD(T)": -6.7}, "agreement": "The 5 values agree on its sign. They span 10 kJ/mol, or 59% of ωB97M-V's.", "its_parts_kJ_per_mol": {"ωB97M-V electronic energy": -20.3, "spin–orbit shift": 0.0, "PBE0-D3(BJ) zero-point energy": 8.4, "heating to 298 K": -4.6}, "PBE0-D3(BJ)_entropy_at_298_K_J_per_mol_K": 43, "ωB97M-V_Gibbs_energy_at_1_bar_kJ_per_mol": {"298 K": -29, "500 K": -41, "700 K": -52}, "D3(BJ)_dispersion's_part_of_PBE0's_value_kJ_per_mol": 11.9}, "barrier": {"path": "One step, in the reactant's spin, in which one molecule of the co-reactant binds to the centre, and passes a hydrogen to the leaving ligand's donor atom. No other mechanism was searched, and one may be faster. Any complex of the two reactants isn't calculated here. Where a Lewis acid meets a base such as NH3 or H2O, the barrier from their complex can be higher by 100 kJ/mol or more.", "search": "It's the lowest found in 48 tries with the learned potential OrbMol-v2, refined in PBE0-D3(BJ). Only the potential's own saddle, which lies close by, was followed downhill to both sides.", "check_against_measurements": "This kind of step is unchecked, as the check had no such case. A check on 9 measured activation energies (of β-hydride elimination from alkyls of B, Al and Ga, and of the decay of SiH4, Si2H6 and GeH4) missed its marks, as only 5 gave a saddle in PBE0. With ωB97M-V added for such saddles, 9 of the same cases give one, and ωB97M-V is off by a mean of 10 kJ/mol (6.3%), and most on Si2H6, whose saddle lies under its products. Its changes between like molecules are 83% off, and too few are clear for a verdict.", "notes": ["The saddle lies below the separate reactants, which first bind to each other.", "In enthalpy the saddle lies below the separate products, so parting those takes more than this barrier."], "from_the_separate_reactants_to_the_saddle_without_tunnelling": {"enthalpy_at_298_K_kJ_per_mol": {"ωB97M-V": -21.2, "PBE0-D3(BJ)": -26.4, "r²SCAN-D4": -31.3, "ωB97M(2)": -19.7, "CCSD(T)": -25.3}, "agreement": "The 5 values agree on its sign. They span 12 kJ/mol, or 54% of ωB97M-V's.", "its_parts_kJ_per_mol": {"ωB97M-V electronic energy": -15.8, "spin–orbit shift": 0.0, "PBE0-D3(BJ) zero-point energy": 0.6, "heating to 298 K": -6.0}, "PBE0-D3(BJ)_entropy_at_298_K_J_per_mol_K": -150, "ωB97M-V_Gibbs_energy_at_1_bar_kJ_per_mol": {"298 K": 24, "500 K": 54, "700 K": 83}, "D3(BJ)_dispersion's_part_of_PBE0's_value_kJ_per_mol": -12.3}, "saddle_in_PBE0-D3(BJ)": {"imaginary_wavenumber_cm⁻¹": 885, "breaking": [{"bond": "O–H", "length_Å": 1.154, "order": 0.47}, {"bond": "Zn–N", "length_Å": 1.959, "order": 0.33}], "forming": [{"bond": "N–H", "length_Å": 1.377, "order": 0.4}, {"bond": "Zn–O", "length_Å": 2.091, "order": 0.17}], "moving_hydrogen's_intrinsic_charge_e": 0.32, "centre's_intrinsic_charge_e": 1.38, "atoms_Å": "Zn 0.000 0.000 0.000; C 0.588 1.064 -2.881; C -0.085 -0.292 -2.917; N -0.804 -0.580 -1.690; C -1.417 -1.892 -1.728; C -2.202 -2.199 -0.469; H -0.135 1.859 -2.692; H 1.348 1.107 -2.093; H 1.090 1.272 -3.827; H -0.781 -0.333 -3.767; H 0.670 -1.071 -3.107; H -2.087 -1.959 -2.598; H -0.651 -2.669 -1.876; H -2.652 -3.190 -0.525; H -3.005 -1.474 -0.316; H -1.557 -2.183 0.416; C 2.275 -1.921 0.102; C 2.310 -1.013 1.312; N 1.192 -0.110 1.368; C 1.230 0.743 2.524; C 0.019 1.640 2.642; H 1.364 -2.526 0.092; H 3.128 -2.603 0.099; H 2.311 -1.344 -0.827; H 2.340 -1.636 2.222; H 3.262 -0.454 1.308; H 2.140 1.370 2.515; H 1.308 0.128 3.438; H 0.089 2.272 3.530; H -0.896 1.047 2.723; H -0.079 2.292 1.771; O -1.619 1.268 -0.377; H -1.571 0.448 -1.188; H -2.421 1.262 0.146"}}, "rates": {"method": "Transition-state theory for this one path, with no tunnelling or recrossing, for a free precursor molecule in 100 Pa of the co-reactant. It's capped where the step or its reverse would outrun the collisions of hard spheres 5 Å across. Where the two bind by over about 90 kJ/mol, most of the precursor can be held as their complex, and reacts more slowly than this. It's the forward rate alone, in the high-pressure limit, so a small molecule at a reactor's pressure can be far slower, and a surface far faster. The rates aren't checked against measurements, and an error of 10 kJ/mol changes one 8-fold at 300 °C. The methods share their entropies, whose error can be tenfold too, and isn't in the spread.", "200 °C": {"log10_of_the_rate_per_s": {"ωB97M-V": 4.5, "PBE0-D3(BJ)": 5.1, "r²SCAN-D4": 5.6, "ωB97M(2)": 4.3, "CCSD(T)": 4.9}, "spread_across_methods_in_powers_of_ten": 1.3, "in_ωB97M-V": {"set_by": "the saddle", "ΔH_kJ_per_mol": -21, "log10_of_the_prefactor_of_exp(−ΔH/RT)_per_s": 2.2}}, "300 °C": {"log10_of_the_rate_per_s": {"ωB97M-V": 4.2, "PBE0-D3(BJ)": 4.6, "r²SCAN-D4": 5.1, "ωB97M(2)": 4.0, "CCSD(T)": 4.6}, "spread_across_methods_in_powers_of_ten": 1.1, "in_ωB97M-V": {"set_by": "the saddle", "ΔH_kJ_per_mol": -21, "log10_of_the_prefactor_of_exp(−ΔH/RT)_per_s": 2.3}}, "400 °C": {"log10_of_the_rate_per_s": {"ωB97M-V": 4.0, "PBE0-D3(BJ)": 4.4, "r²SCAN-D4": 4.8, "ωB97M(2)": 3.9, "CCSD(T)": 4.3}, "spread_across_methods_in_powers_of_ten": 0.9, "in_ωB97M-V": {"set_by": "the saddle", "ΔH_kJ_per_mol": -20, "log10_of_the_prefactor_of_exp(−ΔH/RT)_per_s": 2.4}}}, "species": [{"species": "Zn(NEt2)2", "name": "bis(diethylamido)zinc", "formula": "C8H20N2Zn", "spin": "singlet", "starts_relaxed": {"by the learned potential": 52, "by DFT, until clearly higher": 1}, "in_PBE0-D3(BJ)": {"bonds_to_the_centre": [{"ligand": "NEt2", "count": 2, "distances_Å": {"Zn–N": 1.801}, "bond_order": 0.53, "relaxed_force_constant_N_per_m": 347, "ligand's_intrinsic_charge_e": -0.67}], "angles_degrees": {"N–Zn–N": [180]}, "centre's_charge_e": {"intrinsic": 1.34, "Bader": 1.07}, "dipole_moment_D": 0.01, "highest_filled_level_eV": -5.58, "orbital_gap_eV": 5.37, "zero_point_energy_kJ_per_mol": 723.9, "entropy_at_298_K_J_per_mol_K": 520, "strongest_harmonic_infrared_bands_[cm⁻¹,km/mol]": [[1228, 154], [1252, 182], [2941, 566], [2943, 231], [3123, 157]], "atoms_Å": "Zn 0.000 0.000 0.000; C 0.384 1.466 -2.598; C -0.771 0.494 -2.704; N -0.997 -0.228 -1.482; C -2.091 -1.156 -1.560; C -2.306 -1.910 -0.266; H 0.200 2.210 -1.816; H 1.316 0.944 -2.359; H 0.536 2.002 -3.536; H -1.679 1.048 -2.995; H -0.573 -0.206 -3.533; H -3.023 -0.628 -1.825; H -1.922 -1.882 -2.373; H -3.141 -2.607 -0.349; H -2.528 -1.223 0.556; H -1.416 -2.488 0.003; C 2.443 -1.599 0.718; C 2.159 -0.561 1.780; N 0.994 0.227 1.484; C 0.706 1.220 2.481; C -0.517 2.043 2.143; H 1.605 -2.295 0.616; H 3.330 -2.184 0.964; H 2.616 -1.129 -0.255; H 2.042 -1.067 2.753; H 3.044 0.089 1.890; H 1.568 1.898 2.608; H 0.557 0.744 3.465; H -0.717 2.789 2.914; H -1.405 1.409 2.058; H -0.384 2.573 1.195"}}, {"species": "H2O", "name": "water", "formula": "H2O", "smiles": "O", "spin": "singlet"}, {"species": "Zn(NEt2)(OH)", "name": "(diethylamido)(hydroxo)zinc", "formula": "C4H11NOZn", "spin": "singlet", "starts_relaxed": {"by the learned potential": 32, "by DFT, until clearly higher": 1}, "in_PBE0-D3(BJ)": {"bonds_to_the_centre": [{"ligand": "NEt2", "count": 1, "distances_Å": {"Zn–N": 1.795}, "bond_order": 0.55, "relaxed_force_constant_N_per_m": 354, "ligand's_intrinsic_charge_e": -0.65}, {"ligand": "OH", "count": 1, "distances_Å": {"Zn–O": 1.763}, "bond_order": 0.49, "relaxed_force_constant_N_per_m": 363, "ligand's_intrinsic_charge_e": -0.72}], "angles_degrees": {"N–Zn–O": [176]}, "centre's_charge_e": {"intrinsic": 1.38, "Bader": 1.13}, "dipole_moment_D": 1.91, "highest_filled_level_eV": -5.83, "orbital_gap_eV": 5.26, "zero_point_energy_kJ_per_mol": 396.4, "entropy_at_298_K_J_per_mol_K": 419, "strongest_harmonic_infrared_bands_[cm⁻¹,km/mol]": [[162, 92], [709, 102], [1230, 88], [2949, 201], [2955, 128]], "atoms_Å": "Zn 0.000 0.000 0.000; C 0.646 0.431 -2.885; C -0.398 -0.654 -2.738; N -0.722 -0.919 -1.363; C -1.711 -1.946 -1.178; C -2.017 -2.192 0.283; H 0.292 1.376 -2.459; H 1.575 0.151 -2.380; H 0.883 0.614 -3.933; H -1.302 -0.361 -3.297; H -0.031 -1.572 -3.225; H -2.644 -1.682 -1.702; H -1.368 -2.889 -1.635; H -2.765 -2.977 0.405; H -2.412 -1.288 0.759; H -1.119 -2.503 0.825; O 0.807 0.817 1.337; H 0.366 1.608 1.646"}}, {"species": "HNEt2", "name": "diethylamine", "formula": "C4H11N", "smiles": "CCNCC", "spin": "singlet"}], "run_times": ["search over shapes, conformers and spins, with the learned potential OrbMol-v2, 4 runs (3 to 31 atoms): 13 to 219 s each on 4 vCPUs (AMD EPYC, Intel Xeon).", "PBE0-D3(BJ) relaxations and vibrations, in the DFT code (31 atoms): 205 s on 16 vCPUs (AMD EPYC).", "single points in four functionals, with PBE0's charges and bond orders, in the DFT code, 2 runs (31 to 34 atoms): 132 to 189 s each on 16 vCPUs (AMD EPYC).", "PBE0-D3(BJ) relaxations and vibrations, in the DFT code, 2 runs (3 to 16 atoms): 7 to 40 s each on 4 vCPUs (AMD EPYC).", "single points in four functionals, with PBE0's charges and bond orders, in the DFT code, 2 runs (3 to 16 atoms): 13 to 66 s each on 4 vCPUs (AMD EPYC).", "PBE0-D3(BJ) relaxations and vibrations, in the DFT code (18 atoms): 164 s on 8 vCPUs (AMD EPYC).", "single points in four functionals, with PBE0's charges and bond orders, in the DFT code (18 atoms): 83 s on 8 vCPUs (AMD EPYC).", "CCSD(T) in a triple-zeta basis, and MP2 in a quadruple-zeta one, in the DFT code, 2 runs (31 to 34 atoms): 43 to 60 s each on one H200.", "CCSD(T) in a triple-zeta basis, and MP2 in a quadruple-zeta one, in the DFT code (3 atoms): 3 s on 4 vCPUs (AMD EPYC).", "CCSD(T) in a triple-zeta basis, and MP2 in a quadruple-zeta one, in the DFT code, 2 runs (16 to 18 atoms): 30 to 340 s each on 16 vCPUs (AMD EPYC).", "search for the saddle point, with the learned potential OrbMol-v2 (34 atoms): 760 s on 4 vCPUs (Intel Xeon).", "PBE0-D3(BJ) saddle search and vibrations, in the DFT code (34 atoms): 182 s on 16 vCPUs (AMD EPYC)."]}